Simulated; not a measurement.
{"formula": "Sc2HfCu4Ge4", "space_group": "Immm", "property": "relaxed structure and formation energy", "method": {"name": "r²SCAN", "program": "dft", "known_error": "On alloys and other crystals with few anions or none in our tests, it missed measured formation enthalpies by 0.05 eV per atom and volumes by 1.5% on average. Its competing phases and elements may have used any of our builds. Put on one zero, their energies agreed within 0.13 meV per atom in nine of ten, but about one magnetic run in fifty ended in another state."}, "notes": ["A learned potential took the relaxation's first steps, and DFT finished it. No distortion of lower symmetry was looked for, except any that an order of spins or orbitals brings, so the crystal may be unstable against one.", "The values with spin–orbit coupling rest on a further run, with no atom moved. All the others leave it out.", "The hull is built from a list of measured and predicted phases of these elements, in the same method. Most of those were relaxed by a learned potential and then loosely by DFT, which in a few left the potential's cell as it was.", "In our tests the cohesive energies of 22 transition metals missed by 0.4 eV per atom on average, and a compound carries its elements' errors in proportion.", "The states at the Fermi level are averaged over about 0.1 eV.", "A label such as Ge1 counts that element's sites, in the structure's order.", "The formation energy is relative to hcp Sc (ferromagnetic in r²SCAN, unlike the real metal; the moments lower that metal by about 40 meV per Sc atom), hcp Hf, fcc Cu and diamond Ge.", "Our list of phases has no other structure of this formula, so none was compared."], "values": {"formation_energy_eV_per_atom": -0.551, "energy_above_hull_meV_per_atom": 8, "cohesive_energy_eV_per_atom": 4.69, "band_gap_eV": 0.0, "states_at_fermi_level_per_eV_per_atom": 0.25, "unenhanced_sommerfeld_coefficient_mJ_per_K2_per_mol_of_atoms": 0.59, "density_g_per_cm3": 7.88, "volume_Å3_per_atom": 15.58, "magnetic_order": "none", "formation_energy_with_spin_orbit_eV_per_atom": -0.55, "band_gap_with_spin_orbit_eV": 0.0, "states_at_fermi_level_with_spin_orbit_per_eV_per_atom": 0.25, "dimensions_of_bonding": 3, "is_polar": false, "nearest_neighbours_Å": {"Cu–Ge": 2.38, "Hf–Ge": 2.8, "Sc–Ge": 2.88}, "neighbours": {"Sc": "6 Ge (2 at 2.88 and 4 at 2.90 Å), 6 Cu (4 at 2.89 and 2 at 2.94 Å), 1 Sc at 3.33 Å and 2 Hf at 3.65 Å [2 more Ge at 3.46 Å]", "Hf": "6 Ge (4 at 2.80 and 2 at 2.86 Å), 8 Cu at 3.28 Å and 4 Sc at 3.65 Å", "Cu": "4 Ge (1 at 2.38, 2 at 2.43 and 1 at 2.47 Å), 1 Cu at 2.50 Å, 3 Sc (2 at 2.89 and 1 at 2.94 Å) and 2 Hf at 3.28 Å [2 more Cu at 2.96 Å]", "Ge1": "2 Cu at 2.38 Å, 1 Ge at 2.57 Å, 2 Hf at 2.80 Å and 4 Sc at 2.90 Å", "Ge2": "6 Cu (4 at 2.43 and 2 at 2.47 Å), 1 Hf at 2.86 Å and 2 Sc at 2.88 Å"}, "lowest_mixture_of_other_formulas": [{"formula": "Sc3Cu4Ge4", "space_group": "Immm", "share_of_atoms": 0.667, "formation_energy_eV_per_atom": -0.614, "structure_is_from": "the Materials Project"}, {"formula": "HfCuGe", "space_group": "I4/mmm", "share_of_atoms": 0.182, "formation_energy_eV_per_atom": -0.549, "structure_is_from": "the Materials Project"}, {"formula": "HfCuGe2", "space_group": "P4/nmm", "share_of_atoms": 0.121, "formation_energy_eV_per_atom": -0.414, "structure_is_from": "the Materials Project"}, {"formula": "Cu", "share_of_atoms": 0.03}], "energy_above_that_mixture_meV_per_atom": 8}, "structure": {"cell": {"a": 4.004, "b": 6.491, "c": 13.182}, "sites": [["Sc", "4i", 0, 0, 0.3739], ["Hf", "2b", 0, 0.5, 0.5], ["Cu", "8l", 0, 0.1929, 0.1724], ["Ge", "4g", 0, 0.3023, 0], ["Ge", "4j", 0.5, 0, 0.2166]], "relaxed_in": "r²SCAN", "before_relaxation": {"source": "a calculated one from the Open Quantum Materials Database", "space_group": "Immm", "cell": {"a": 4.025, "b": 6.526, "c": 13.293}, "sites": [["Sc", "4i", 0, 0, 0.3739], ["Hf", "2b", 0, 0.5, 0.5], ["Cu", "8l", 0, 0.1934, 0.1716], ["Ge", "4g", 0, 0.3027, 0], ["Ge", "4j", 0.5, 0, 0.2165]]}}, "notes_on_the_results": {"notes": ["No lower state came from starting with parallel or opposed spins."]}, "run_times": {"relaxation_and_ground_state": ["The learned potential PET-MAD, first guess at the structure, which DFT may not use (11 atoms): 9 s on 4 vCPUs (AMD EPYC).", "r²SCAN single point, 8 runs (11 atoms): from 11 s (192 k-points, light settings) to 26 s (480 k-points) on 4 vCPUs (AMD EPYC), summing to 2.4 min.", "r²SCAN single point, 4 runs (22 atoms, spin-polarised, light settings): from 18 s (96 k-points) to 29 s (144 k-points) on 16 vCPUs (AMD EPYC), summing to 99 s.", "r²SCAN relaxation (11 atoms, 243 k-points, 5 steps): 10 s on 16 vCPUs (AMD EPYC).", "r²SCAN single point with band energies (11 atoms, 240 k-points, bands at 210 k-points): 15 s on 16 vCPUs (AMD EPYC).", "r²SCAN single point with density of states (11 atoms, 135 k-points, 1,080-point k-mesh for the density of states): 13 s on 16 vCPUs (AMD EPYC).", "r²SCAN+SOC single point with density of states (11 atoms, 135 k-points, 1,080-point k-mesh for the density of states): 39 s on 16 vCPUs (AMD EPYC).", "Together these used 57 vCPU-minutes."]}}